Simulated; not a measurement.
{"formula": "Pd15Sn4Te", "space_group": "P4/mmm", "property": "plasma frequency and Fermi velocity", "method": {"name": "r²SCAN", "program": "The DFT code and BoltzTraP2 26.3.1", "known_error": "In our tests on 28 metals, its plasma frequencies missed the measured ones by 13% in the median and were mostly too high, most of all in the magnets Fe and FeSn, at 1.7 and 2.6 times the measured."}, "notes": ["BoltzTraP2 interpolated the bands from 1143 irreducible k-points. The sums over the Fermi surface are at 300 K, without spin–orbit coupling. The plasma frequency is Drude's, unscreened. All electrons are taken to have one mean free path λ, which isn't calculated. Correlations that make electrons heavier are left out."], "values": {"plasma_frequency_eV": 2.61, "rms_fermi_velocity_1e5_m_per_s": 4.26, "resistivity_times_mean_free_path_1e-16_ohm_m2": 32.4, "lowest_plasma_frequency_eV": 1.94, "highest_plasma_frequency_eV": 2.89, "resistivity_times_mean_free_path_along_best_axis_1e-16_ohm_m2": 26.8, "resistivity_times_mean_free_path_along_worst_axis_1e-16_ohm_m2": 55.7}, "structure": {"cell": {"a": 4.018, "c": 20.038}, "sites": [["Pd", "1a", 0, 0, 0], ["Pd", "2e", 0, 0.5, 0.5], ["Pd", "2g", 0, 0, 0.2009], ["Pd", "2g", 0, 0, 0.4002], ["Pd", "4i", 0, 0.5, 0.1032], ["Pd", "4i", 0, 0.5, 0.3008], ["Sn", "2h", 0.5, 0.5, 0.2029], ["Sn", "2h", 0.5, 0.5, 0.4011], ["Te", "1c", 0.5, 0.5, 0]], "relaxed_in": "r²SCAN", "starting_structure": "a calculated one from the Alexandria database"}, "ground_state": {"method": "r²SCAN", "program": "dft", "energy_above_hull_meV_per_atom": 23, "magnetic_order": "none"}, "notes_on_the_results": {"notes": ["The plasma frequency is 2.89 eV in the ab plane and 1.94 along c, with a root mean square of 2.61. On their own k-mesh, these sums have 0.23 states per eV and atom at the Fermi level.", "The resistivity times λ is 26.8 × 10⁻¹⁶ Ω m² in the ab plane and 55.7 along c, with a harmonic mean of 32.4."]}, "run_times": {"this_property": ["r²SCAN single point with band energies, 11 runs (20 atoms, 144 k-points): from 13 s (bands at 40 k-points) to 93 s (bands at 455 k-points) on 16 vCPUs, summing to 9.6 min.", "BoltzTraP2, band interpolation and Boltzmann transport, 5 runs (20 atoms, 14 bands): from 3 s (40 irreducible k-points) to 11 s (1,143 irreducible k-points) on 4 vCPUs (AMD EPYC), summing to 28 s.", "Together these used 2.6 vCPU-hours."]}}